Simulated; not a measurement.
{"formula": "SrCaYBiO6", "space_group": "P-1", "property": "refractive index and optical absorption", "method": {"name": "r²SCAN by independent particles, moved to HSE06's gap, without excitons, local fields, phonons or spin–orbit coupling", "program": "dft", "known_error": "In our tests on 54 crystals with direct gaps over 1.2 eV, it missed the refractive index measured below the gap by 3% on average, while Abbe numbers were about a quarter too high, and absorption near the edge was often only half the measured."}, "notes": ["If p, d or f levels of Bi form a band edge, spin–orbit coupling mixes them, which can brighten a weak or forbidden transition, though not one that parity forbids.", "The onsets share the error of HSE06's gap. In our tests on 150 semiconductors to which it gave 1 to 4 eV, HSE06 missed the measured gap by 0.3 eV on average, and was up to about 1 eV too narrow in ionic ones.", "The remaining notes are on the crystal's structure and ground state.", "The gap in r²SCAN is typically 20 to 30% too narrow, by our tests."], "caution": "The crystal's structure or ground state is in some doubt; see the notes after the results.", "values": {"refractive_index_at_long_wavelengths": 1.98, "electronic_permittivity": 3.92, "refractive_index_at_589_nm": 2.03, "refractive_index_at_589_nm_by_polarisation": {"nearly perpendicular to the ab plane": 2.02, "at 45° from a": 2.03, "another way at 45° from a": 2.05}, "birefringence_at_long_wavelengths": 0.023, "birefringence_at_589_nm": 0.024, "abbe_number": 25, "onset_of_direct_absorption_at_1_per_μm_eV": 4.17, "onset_above_band_gap_eV": 0.35, "onset_of_direct_absorption_at_10_per_μm_eV": 4.34, "direct_absorption_at_589_nm_per_μm": 0, "efficiency_of_an_ideal_solar_cell_0.5_μm_thick_by_direct_absorption_percent": 0.0}, "structure": {"cell": {"a": 5.788, "b": 5.964, "c": 8.309, "alpha": 90.01, "beta": 89.86, "gamma": 89.89}, "sites": [["Sr", "2i", 0.0106, 0.5501, 0.2491], ["Ca", "2i", 0.4864, 0.0485, 0.2502], ["Y", "1a", 0, 0, 0], ["Y", "1h", 0.5, 0.5, 0.5], ["Bi", "1b", 0, 0, 0.5], ["Bi", "1e", 0.5, 0.5, 0], ["O", "2i", 0.1164, 0.0294, 0.7406], ["O", "2i", 0.1903, 0.2895, 0.4474], ["O", "2i", 0.2052, 0.3071, 0.045], ["O", "2i", 0.294, 0.8091, 0.4384], ["O", "2i", 0.3154, 0.7948, 0.063], ["O", "2i", 0.4062, 0.5585, 0.7589]], "relaxed_in": "r²SCAN", "starting_structure": "a calculated one from the Materials Project"}, "ground_state": {"method": "r²SCAN", "program": "dft", "energy_above_hull_meV_per_atom": 3, "magnetic_order": "none"}, "notes_on_the_results": {"notes": ["Every transition is moved up by 1.04 eV, which makes the least direct gap 4.00 eV, as in HSE06. The band gap in HSE06 is 3.82 eV, and without phonons nothing is absorbed between the two.", "The transition across r²SCAN's least direct gap, at Γ, is weak: its Kane energy 2|p|²/m is 0.07 eV, as a mean over polarisations. That is summed over the 2 transitions within about 0.03 eV of the lowest. The first transition at that point whose mean Kane energy is 1 eV or more lies 0.25 eV higher.", "The polarisations' onsets lie close together: their spread, from where one reaches 1 per μm to where all do, is 0.04 eV.", "Up to 11 eV, the mean ε₂, smoothed, has peaks of 4.2 at 4.7 eV and 6.4 at 8.1 eV.", "The remaining notes are on the crystal's structure and ground state.", "Learned potentials relaxed some other structures of this formula and put them higher, and DFT didn't calculate them, so one may still be lower."]}, "run_times": {"this_property": ["HSE06 single point (20 atoms, 32 k-points): 15 s on 16 vCPUs (AMD EPYC).", "r²SCAN single point with independent-particle optics, 2 runs (20 atoms, 60 k-points): 16 s (1 k-point for the optics, 62 empty bands) and 3.9 min (92 empty bands) on 16 vCPUs (AMD EPYC).", "Together these used 70 vCPU-minutes."]}}